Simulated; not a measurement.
{"material": "LaOs₂ on ZnO(10-10)", "family": "contacts to zinc oxide and gallium oxide", "design": {"semiconductor": "ZnO", "face": "(10-10)", "contact": "LaOs2"}, "name": "LaOs₂ on ZnO(10-10)", "semiconductor": "ZnO", "semiconductor_face": "(10-10)", "contact": "LaOs2", "contact_structure": "relaxed from COD 1537874", "contact_space_group": "Fd-3m", "spin": "none, so any magnetic order is left out", "terminating_element": null, "segregated_element": null, "method": "Periodic cells of alternating semiconductor and contact, each with two interfaces and its own orientation of the contact, which takes the strain. The learned potential PET-MAD chose each cell's endings and arrangement. Our DFT code then relaxed all but the semiconductor's middle in r²SCAN (PAW, 480 eV). A barrier joins r²SCAN's Fermi level to the bulk's HSE06 band edges through the electrostatic potential in that middle, with spin–orbit coupling in the valence edge. It and the interface energy are means of the cell's two interfaces. The interface energy is against the bulk semiconductor and the strained contact, whose strain energy is the learned potential's, at the chemical potentials given, which are in the middle of any range that is left free, and against the pure element for any added atoms. That with no reservoir has each cell at the potentials that favour it least, of those that the two crystals allow. A relaxation has settled once its forces are under 0.12 eV/Å and the next step promises under 0.03 eV, or once they are under 0.35 eV/Å and two steps have gained under 0.03 eV.", "check_against_measurements": {"summary": "This method failed its comparison with measurements on such contacts. Against published electron barriers of 28 contacts on ZnO and β-Ga₂O₃, it was 0.57 eV off (root mean square), and 0.28 eV too low on average. The difference between two contacts was 0.75 eV off, which is worse than the 0.25 eV of predicting none, as it makes barriers vary with the metal far more than measured ones do. Compounds and interface energies are unchecked. That comparison came before the search was made to favour stoichiometric faces, and a rerun of most of its cases was still worse than predicting none. The calculated gaps of ZnO and β-Ga₂O₃ are only 2.50 and 4.19 eV, against a measured 3.35 (as quoted in Allen's thesis, University of Canterbury, 2008) and 4.88 (as quoted by Mock et al., Physical Review B 96, 245205, 2017), so hole barriers are probably too low. So these values are this method's, and aren't known to be a real contact's.", "properties": {}}, "notes": ["every interface is clean and at 0 K; the search lets the outer 3 to 4 Å of each crystal mix, which for a reactive metal can take up most or all of the contact, as that may be only 11 Å thick", "the search is short and can miss the lowest arrangement, and the barriers have no image lowering or band bending", "the k-mesh is shifted to leave out the zone's centre, so states at a band's very edge aren't sampled; a negative barrier means that the Fermi level lies in the band, and its size is rough", "VASP supplied the band edges' small steps from the k-mesh to the true extrema, and the spin–orbit shift", "in choosing the cells, any more or less O than a stoichiometric face has was priced at whichever end of the semiconductor's range of chemical potentials favours it least"], "caution": "Some of these results are doubtful; see the notes after them.", "electron_barrier_eV": -0.11, "hole_barrier_eV": 2.61, "hse06_band_gap_eV": 2.5, "interface_energy_J_per_m2": -3.17, "interface_energy_with_no_reservoir_J_per_m2": -2.09, "values_are": "means over the cells", "cells_without_a_result": 0, "barrier_standard_error_eV": 0.27, "barrier_standard_error_is": "from the 0.27 eV by which such a contact's cells usually scatter", "chemical_potentials_against_the_elements_eV": {"Zn": -1.64, "O": -1.64, "La": -0.05, "Os": -0.02}, "cells": [{"contact_face": "(111)", "contact_strains_percent": [2.7, -4.3], "area_angstrom2": 50.8, "formula": "La19O45Os26Zn41", "electron_barrier_eV": -0.11, "hole_barrier_eV": 2.61, "interface_energy_J_per_m2": -3.17, "rough_electron_barriers_at_the_semiconductors_upper_and_lower_faces_from_the_field_in_its_middle_eV": [-0.26, 0.04], "k_mesh": [6, 4, 1], "largest_force_eV_per_angstrom": 0.123, "relaxation_settled": false, "thickest_mixed_layer_angstrom": 3.8, "contact_atoms": 45, "contact_atoms_over_3.6_angstrom_from_the_semiconductors": 24, "structure_from_the_learned_potential": {"lattice_angstrom": [[0.0, 5.226, 0.0], [-9.716, 0.0, 0.0], [-0.576, 0.536, 38.973]], "species": ["Os", "Os", "Os", "Os", "Os", "Os", "La", "La", "Os", "Os", "La", "La", "O", "O", "Zn", "Zn", "O", "La", "La", "Zn", "Zn", "Zn", "O", "O", "O", "O", "O", "O", "Zn", "Zn", "Zn", "Zn", "O", "Zn", "O", "Zn", "O", "Zn", "O", "Zn", "O", "Zn", "O", "Zn", "O", "Zn", "O", "Zn", "O", "Zn", "O", "Zn", "O", "Zn", "O", "Zn", "O", "Zn", "O", "Zn", "O", "Zn", "O", "Zn", "O", "Zn", "O", "Zn", "O", "Zn", "O", "Zn", "O", "Zn", "O", "Zn", "O", "Zn", "O", "Zn", "Zn", "Zn", "O", "O", "O", "O", "Zn", "Zn", "O", "O", "Zn", "O", "O", "La", "O", "La", "La", "O", "Zn", "O", "O", "Zn", "La", "La", "Os", "Zn", "Os", "Os", "Os", "Os", "Os", "Os", "Os", "La", "La", "Os", "Os", "La", "La", "Os", "Os", "Os", "Os", "Os", "Os", "La", "La", "Os", "Os", "La", "La"], "cartesian_positions_angstrom": [[-8.606, 3.282, -14.769], [-3.721, 0.708, -14.816], [-3.732, 3.219, -14.774], [-1.079, 4.585, -14.735], [-5.985, 1.965, -14.746], [-8.604, 0.666, -14.718], [-6.1, 4.621, -13.16], [-1.222, 1.994, -12.996], [-2.789, 4.556, -12.88], [-7.521, 1.969, -12.758], [-9.292, 4.654, -11.626], [-4.596, 2.078, -11.557], [-6.885, 3.279, -11.158], [-9.723, 2.394, -10.861], [-3.115, 4.834, -10.505], [-6.329, 5.094, -10.146], [-3.572, 1.074, -9.36], [-7.808, 2.31, -9.212], [-1.69, 2.316, -9.137], [-9.679, 5.073, -7.924], [-6.473, 5.04, -7.615], [-3.33, 5.205, -7.542], [-9.673, 3.028, -7.511], [-3.111, 3.255, -7.397], [-6.554, 3.055, -7.381], [-1.62, 0.656, -6.708], [-8.13, 0.526, -6.673], [-4.934, 0.549, -6.588], [-4.813, 2.543, -6.588], [-1.562, 2.604, -6.302], [-8.131, 2.472, -6.304], [-4.863, -0.021, -4.674], [-4.851, 3.216, -4.715], [-1.619, 0.082, -4.732], [-1.608, 3.336, -4.578], [-8.098, 0.032, -4.704], [-8.105, 3.288, -4.605], [-6.478, 2.62, -3.74], [-6.478, 0.64, -3.74], [-3.239, 2.62, -3.74], [-3.239, 0.64, -3.74], [0.0, 2.62, -3.74], [0.0, 0.64, -3.74], [-3.239, 0.008, -1.87], [-3.239, 3.253, -1.87], [0.0, 0.008, -1.87], [0.0, 3.253, -1.87], [-6.478, 0.008, -1.87], [-6.478, 3.253, -1.87], [-4.858, 2.62, -0.935], [-4.858, 0.64, -0.935], [-1.619, 2.62, -0.935], [-1.619, 0.64, -0.935], [-8.097, 2.62, -0.935], [-8.097, 0.64, -0.935], [-1.619, 0.008, 0.935], [-1.619, 3.253, 0.935], [-8.097, 0.008, 0.935], [-8.097, 3.253, 0.935], [-4.858, 0.008, 0.935], [-4.858, 3.253, 0.935], [-3.239, 2.62, 1.87], [-3.239, 0.64, 1.87], [0.0, 2.62, 1.87], [0.0, 0.64, 1.87], [-6.478, 2.62, 1.87], [-6.478, 0.64, 1.87], [0.0, 0.008, 3.74], [0.0, 3.253, 3.74], [-6.478, 0.008, 3.74], [-6.478, 3.253, 3.74], [-3.239, 0.008, 3.74], [-3.239, 3.253, 3.74], [-1.622, 2.591, 4.67], [-1.627, 0.603, 4.73], [-8.091, 2.644, 4.648], [-8.088, 0.67, 4.624], [-4.863, 2.647, 4.672], [-4.866, 0.663, 4.658], [-7.989, 5.2, 6.394], [-4.9, 5.237, 6.459], [-1.667, 5.156, 6.608], [-8.024, 3.228, 6.556], [-4.917, 3.251, 6.577], [-1.606, 3.148, 6.61], [-9.646, 0.473, 7.392], [-9.64, 2.452, 7.352], [-3.298, 2.549, 7.444], [-3.314, 0.558, 7.548], [-6.484, 0.582, 7.615], [-6.473, 2.582, 7.649], [-3.438, 3.085, 9.334], [-9.232, 2.638, 9.318], [-8.452, 4.99, 9.357], [-6.525, 3.396, 9.454], [-4.736, 5.003, 9.505], [-1.6, 2.191, 10.234], [-0.605, 5.3, 10.683], [-7.691, 2.498, 10.834], [-6.602, 0.748, 10.969], [-3.594, 0.754, 11.36], [-6.955, 4.855, 12.601], [-5.136, 2.214, 12.625], [-0.314, 5.232, 12.948], [-3.451, 5.03, 13.11], [-1.969, 2.764, 13.084], [-8.517, 2.688, 13.246], [-5.19, 5.067, 14.816], [-7.454, 1.213, 14.896], [-2.615, 1.147, 15.07], [-7.387, 3.928, 15.087], [-0.431, 2.456, 15.181], [-2.689, 3.769, 15.284], [-0.177, 5.076, 16.692], [-5.091, 2.416, 16.6], [-6.712, 5.043, 17.374], [-1.821, 2.485, 17.508], [-8.276, 2.381, 17.873], [-3.499, 5.034, 17.884], [-6.004, 3.844, 19.584], [-1.149, 1.161, 19.65], [-8.309, 4.966, 19.612], [-3.464, 2.356, 19.643], [-5.762, 1.233, 19.636], [-0.905, 3.852, 19.571], [-8.322, 2.418, 21.371], [-3.454, 5.02, 21.371], [-5.05, 2.45, 21.823], [-0.188, 5.087, 21.868], [-6.714, 5.081, 22.467], [-1.831, 2.481, 22.479]]}, "structure_relaxed_in_r2scan": {"lattice_angstrom": [[0.0, 5.226, 0.0], [-9.716, 0.0, 0.0], [-0.012, 0.073, 39.336]], "species": ["Os", "Os", "Os", "Os", "Os", "Os", "La", "La", "Os", "Os", "La", "La", "O", "O", "Zn", "Zn", "O", "La", "La", "Zn", "Zn", "Zn", "O", "O", "O", "O", "O", "O", "Zn", "Zn", "Zn", "Zn", "O", "Zn", "O", "Zn", "O", "Zn", "O", "Zn", "O", "Zn", "O", "Zn", "O", "Zn", "O", "Zn", "O", "Zn", "O", "Zn", "O", "Zn", "O", "Zn", "O", "Zn", "O", "Zn", "O", "Zn", "O", "Zn", "O", "Zn", "O", "Zn", "O", "Zn", "O", "Zn", "O", "Zn", "O", "Zn", "O", "Zn", "O", "Zn", "Zn", "Zn", "O", "O", "O", "O", "Zn", "Zn", "O", "O", "Zn", "O", "O", "La", "O", "La", "La", "O", "Zn", "O", "O", "Zn", "La", "La", "Os", "Zn", "Os", "Os", "Os", "Os", "Os", "Os", "Os", "La", "La", "Os", "Os", "La", "La", "Os", "Os", "Os", "Os", "Os", "Os", "La", "La", "Os", "Os", "La", "La"], "cartesian_positions_angstrom": [[-8.736, 3.521, -14.896], [-3.85, 1.043, -14.949], [-3.852, 3.547, -14.964], [-1.142, 4.916, -14.964], [-6.157, 2.22, -15.015], [-8.729, 1.081, -14.86], [-6.186, 4.85, -13.338], [-1.228, 2.3, -13.075], [-2.747, 4.894, -13.087], [-7.479, 2.165, -12.835], [-9.21, 4.897, -11.693], [-4.628, 2.305, -12.033], [-7.123, 3.593, -11.241], [-9.807, 2.62, -10.903], [-3.389, 5.005, -10.722], [-6.06, 5.217, -10.211], [-3.39, 0.926, -9.209], [-7.837, 2.474, -9.301], [-1.776, 2.441, -9.208], [-9.662, 5.204, -7.893], [-6.471, 5.155, -7.69], [-3.293, 5.244, -7.464], [-9.692, 3.11, -7.561], [-3.122, 3.289, -7.378], [-6.569, 3.148, -7.426], [-1.572, 0.666, -6.629], [-8.111, 0.586, -6.642], [-4.935, 0.599, -6.564], [-4.84, 2.591, -6.625], [-1.545, 2.625, -6.338], [-8.141, 2.543, -6.363], [-4.869, -0.011, -4.697], [-4.856, 3.227, -4.707], [-1.614, 0.071, -4.731], [-1.606, 3.322, -4.581], [-8.093, 0.041, -4.735], [-8.108, 3.288, -4.612], [-6.478, 2.62, -3.74], [-6.478, 0.64, -3.74], [-3.239, 2.62, -3.74], [-3.239, 0.64, -3.74], [0.0, 2.62, -3.74], [0.0, 0.64, -3.74], [-3.239, 0.008, -1.87], [-3.239, 3.253, -1.87], [0.0, 0.008, -1.87], [0.0, 3.253, -1.87], [-6.478, 0.008, -1.87], [-6.478, 3.253, -1.87], [-4.858, 2.62, -0.935], [-4.858, 0.64, -0.935], [-1.619, 2.62, -0.935], [-1.619, 0.64, -0.935], [-8.097, 2.62, -0.935], [-8.097, 0.64, -0.935], [-1.619, 0.008, 0.935], [-1.619, 3.253, 0.935], [-8.097, 0.008, 0.935], [-8.097, 3.253, 0.935], [-4.858, 0.008, 0.935], [-4.858, 3.253, 0.935], [-3.239, 2.62, 1.87], [-3.239, 0.64, 1.87], [0.0, 2.62, 1.87], [0.0, 0.64, 1.87], [-6.478, 2.62, 1.87], [-6.478, 0.64, 1.87], [0.0, 0.008, 3.74], [0.0, 3.253, 3.74], [-6.478, 0.008, 3.74], [-6.478, 3.253, 3.74], [-3.239, 0.008, 3.74], [-3.239, 3.253, 3.74], [-1.622, 2.596, 4.689], [-1.626, 0.607, 4.72], [-8.09, 2.646, 4.663], [-8.086, 0.67, 4.616], [-4.865, 2.648, 4.688], [-4.867, 0.664, 4.652], [-7.994, 5.224, 6.408], [-4.906, 5.25, 6.47], [-1.663, 5.181, 6.632], [-8.024, 3.247, 6.54], [-4.916, 3.264, 6.568], [-1.611, 3.175, 6.596], [-9.641, 0.507, 7.391], [-9.644, 2.494, 7.378], [-3.297, 2.572, 7.467], [-3.326, 0.582, 7.535], [-6.484, 0.623, 7.607], [-6.48, 2.618, 7.666], [-3.42, 3.12, 9.332], [-9.256, 2.738, 9.296], [-8.433, 5.048, 9.402], [-6.509, 3.441, 9.449], [-4.702, 5.047, 9.553], [-1.558, 2.282, 10.322], [-0.522, 5.396, 10.747], [-7.552, 2.579, 10.927], [-6.574, 0.77, 11.054], [-3.528, 0.716, 11.386], [-6.883, 4.864, 12.679], [-4.998, 2.182, 12.833], [-0.252, 5.223, 13.025], [-3.314, 4.989, 13.143], [-1.739, 2.724, 13.247], [-8.454, 2.686, 13.329], [-5.032, 4.927, 14.899], [-7.511, 1.182, 15.013], [-2.642, 1.1, 15.212], [-7.294, 3.961, 15.124], [-0.302, 2.282, 15.349], [-2.715, 3.609, 15.348], [-0.206, 4.927, 16.791], [-5.144, 2.267, 16.758], [-6.72, 4.894, 17.462], [-1.867, 2.309, 17.731], [-8.239, 2.345, 17.987], [-3.498, 4.918, 18.017], [-5.736, 3.658, 19.761], [-0.803, 0.907, 19.726], [-8.127, 5.028, 19.665], [-3.349, 2.322, 19.739], [-5.733, 1.011, 19.766], [-0.835, 3.704, 19.73], [-8.036, 2.386, 21.463], [-3.199, 4.959, 21.538], [-4.733, 2.362, 21.968], [0.012, 4.994, 22.08], [-6.465, 4.968, 22.627], [-1.502, 2.377, 22.568]]}}], "notes_on_the_results": {"notes": ["in cell 1 one or more of the contact's atoms have at least four O neighbours, as in their oxide, which the mixed layer's thickness can miss; the barrier is that of this reacted interface", "the relaxation of cell 1 stopped before it had settled, so those values aren't a fully relaxed interface's", "at electron barriers under 0.37 eV the Fermi level is inside r²SCAN's own conduction band, whose electrons may hold the barrier up", "in its cell the two crystals have mixed, so the interface isn't abrupt: the barrier there is that of the mixed layer found, and not of the contact's own crystal and face, and the interface energy includes the heat of that reaction, as far as this thin cell and short search let it go", "the search could add or remove atoms at the chemical potentials given, as if from a reservoir, and the interface energy includes what that gained; had the two crystals been their only source, with pure elements left over, the same cells would give −2.09 J/m², or less if those elements reacted in turn"]}, "run_times": ["structure search with the learned potential PET-MAD (131 atoms): 649 s on 16 vCPUs (AMD EPYC).", "r²SCAN relaxation in our DFT code (131 atoms): 975 s on 16 vCPUs (AMD EPYC).", "r²SCAN single point in our DFT code (131 atoms): 1,219 s on 16 vCPUs (Intel Xeon)."]}